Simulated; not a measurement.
{"formula": "TlS", "space_group": "I4/mcm", "property": "the gap and the moments in a hybrid functional", "method": {"name": "a hybrid functional, starting from the crystal as relaxed in r²SCAN+rVV10", "program": "dft", "settings": {"hybrid": "r2SCAN0"}, "run_in": "r²SCAN0", "as_run": ["The DFT code calculated the crystal as relaxed in r²SCAN+rVV10, with no atom moved, in r²SCAN0, which has 25% exact exchange at every range, with the rest of exchange and correlation from r²SCAN."], "in_general": "Bands and any moments are made self-consistent in the hybrid from the ground state's magnetic order, with atoms held and without spin–orbit coupling. The less a crystal screens, the more exact exchange it needs. In our tests against 125 nonmagnetic solids' measured gaps, HSE06 was mostly nearer where PBE0 gave under 5 eV, which averaged 0.5 too wide. PBE0 was nearer above. Beyond 6.5 eV both fell short. The DFT code gives the levels and the moments, and our own scripts find the band edges among them.", "caveats": ["Spin–orbit coupling, which is left out, may narrow this gap. In our tests on 202 insulators with thallium, pooled over methods from PBE and r²SCAN to hybrids and G₀W₀, it took 0.15 eV off the gap in the median, and up to 1.0."]}, "notes": ["The DFT code calculated the crystal as relaxed in r²SCAN+rVV10, with no atom moved, in r²SCAN0, which has 25% exact exchange at every range, with the rest of exchange and correlation from r²SCAN."], "structure": {"cell": {"a": 7.761, "c": 6.855}, "sites": [["Tl", "4a", 0, 0, 0.25], ["Tl", "4b", 0, 0.5, 0.25], ["S", "8h", 0.1745, 0.6745, 0]], "relaxed_in": "r²SCAN+rVV10", "starting_structure": "a measured one from the Crystallography Open Database"}, "values": {"band_gap_by_r²SCAN0_in_eV": 1.87}, "notes_on_the_results": {"notes": ["Band gap (r²SCAN0): 1.87 eV, indirect, from the zone-boundary point k = (1, 0, 0) to a point near k = (0.5, 0.5, 0.26). The least direct gap is 2.38 eV, at the zone-boundary point k = (1, 0, 0). Spin–orbit coupling, which is left out, may narrow this gap. In our tests on 202 insulators with thallium, pooled over methods from PBE and r²SCAN to hybrids and G₀W₀, it took 0.15 eV off the gap in the median, and up to 1.0. r²SCAN+rVV10's own gap is 0.60 eV, and its least direct gap is 1.18 eV. Here k is in the reciprocal axes of the conventional cell."]}, "run_times": {"this_calculation": ["r²SCAN0 single point (8 atoms, 5×5×5 k-mesh): 20 s on 16 vCPUs (AMD EPYC).", "r²SCAN0 single point with band energies (8 atoms, 5×5×5 k-mesh, bands at 5 k-points): 42 s on 16 vCPUs (AMD EPYC).", "Together these used 17 vCPU-minutes."]}}